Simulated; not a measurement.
{"formula": "Bi2O2(SO4)", "space_group": "C2/c", "property": "point defect", "of": {"defect": "Cl on O's site", "site": ["O", "8f", 0.248, 0.4735, 0.622]}, "method": {"name": "HSE06 supercell at one k-point, with the atoms held where r²SCAN left them after a search in PBEsol, and corrected for its size", "program": "VASP 6.6.1, with our DFT code for the band gap and the permittivities, and pydefect 0.10.1 for the correction", "known_error": "Twenty donors' levels were 0.13 eV from measured ones on average, but the eight deeper than 0.1 eV were 0.3 off and the worst 1.2."}, "notes": ["Only the nearest neighbours are listed, so longer bonds may be left out.", "In such a compound of Bi, HSE06's gap may be too wide as well as too narrow, and the levels' depths err with it.", "The remaining notes are on the crystal's structure and ground state.", "With spin–orbit coupling a gap in r²SCAN is usually too narrow, so it needn't be nearer the real one than the gap without."], "caution": "Some of these results are doubtful; see the notes after them.", "structure": {"cell": {"a": 14.227, "b": 4.229, "c": 8.191, "beta": 106.66}, "sites": [["Bi", "8f", 0.1678, -0.0115, 0.0833], ["S", "4e", 0, 0.4499, 0.25], ["O", "8f", 0.0084, 0.246, 0.4006], ["O", "8f", 0.09, 0.3561, 0.7826], ["O", "8f", 0.248, 0.4735, 0.622]], "relaxed_in": "r²SCAN", "starting_structure": "a calculated one from the Open Quantum Materials Database"}, "values": {"host_band_gap_eV": 4.04, "stable_charges": null, "transition_levels": [{"charges": "+1/-1", "above_valence_band_eV": null, "below_conduction_band_eV": null}]}, "ground_state": {"method": "r²SCAN", "program": "our DFT code", "energy_above_hull_meV_per_atom": 0, "magnetic_order": "none"}, "notes_on_the_results": {"notes": ["Charges from +1 to −1 were calculated, in a supercell of 90 atoms whose images lie 9.5 Å apart. There, at one mean-value k-point, away from Γ, VASP relaxed eleven defect structures with PBEsol, and then, with r²SCAN, the best at each charge that the defect held. A relaxation stops, often at its first step in the second functional, once it is predicted to gain under 4 meV more in the first or 8 meV in the second, and that gain is counted. One that runs out of steps may have up to 50 meV left. The size correction (after Kumagai and Oba) uses a static permittivity of 23 to 59 by axis. Of three sites it is on the one that is lowest at a charge of +1, by 1.14 and 1.41 eV in PBEsol. Its other charges were started only there, and on another site its levels may differ.", "VASP then ran HSE06 on four of the defect's structures and on the perfect cell, with the atoms held. Those are the states that were stable in r²SCAN or might become so, and the hybrid hasn't tested any other charge. The valence-band top is the perfect cell's highest level, moved by r²SCAN's step from its k-point to the true top, and the gap of 4.0 eV is HSE06's by our DFT code. These values leave out spin–orbit coupling, which narrows the ground state's gap by 0.65 eV.", "As the Fermi level rises through the gap, the defect's charge seems to go from +1 to −1. (+1/−1) isn't settled: at a charge of 0, the study in r²SCAN, with self-interaction taken out, traps its electron, and the hybrid binds it less than that study does, and by under 0.6 eV if at all, on a structure from that study. Whatever that state's energy, the charges +1 and −1 cross 3.35 eV above the valence-band top and 0.69 eV below the conduction-band bottom, so the donor level is at least that deep. The charge of −1 may not be stable at all, since the state at a charge of 0 may lie lower.", "Counting from the valence-band top, the study from r²SCAN's energies, in the same gap, has (+1/0) at 3.33 eV; (0/−1) unsettled at 3.55 eV. That study's energy at a charge of 0 isn't plain r²SCAN's, whose self-interaction tends to spread a carrier. The trapped electron's energy is taken from its orbital, as calculated in the same structure without that carrier.", "At a charge of +1, it has 4 Bi at 2.63 to 2.73 Å and 7 O at 2.87 to 3.13 Å, where O had 4 Bi at 2.24 to 2.52 Å and 7 O at 2.74 to 3.12 Å. At a charge of −1, it has 4 Bi at 2.69 to 2.82 Å and 7 O at 2.88 to 3.14 Å, where O had 4 Bi at 2.24 to 2.52 Å and 7 O at 2.74 to 3.12 Å, and one Bi atom has moved 0.8 Å away from the defect's site.", "With self-interaction taken out, the study in r²SCAN traps an electron 0.71 eV from the conduction-band bottom, at a charge of 0. Methods can differ by half an eV or more on such a carrier, even on one structure.", "These further numbers aren't settled. A state at a charge of 0 isn't counted, since a carrier is bound less than in r²SCAN with its self-interaction taken out. If it is counted, then by HSE06's own states, at +1, 0 and −1, the metastable (+1/0) lies 0.40 eV below the conduction-band bottom.", "The remaining notes are on the crystal's structure and ground state.", "Without spin–orbit coupling, a wide gap in r²SCAN of an oxide of Bi is typically within about 10% of the measured edge of absorption."]}, "run_times": {"this_property": ["Our DFT code, r²SCAN single point (18 atoms, 36 k-points): 14 s on 4 vCPUs (Intel Xeon Platinum 8259CL).", "Our DFT code, HSE06 single point with band energies (18 atoms, 25 k-points, bands at 5 k-points): 57 s on 16 vCPUs (AMD EPYC).", "Our DFT code, r²SCAN single point with band energies (18 atoms, 80 k-points, bands at 4 k-points): 14 s on 4 vCPUs (AMD EPYC).", "Our DFT code, r²SCAN DFPT Γ-point phonons, permittivity and Born charges with their ground state (18 atoms, 36 k-points, further k-points of its own for the field's response): 30 s on 16 vCPUs (AMD EPYC).", "Our DFT code, r²SCAN DFPT Γ-point phonons with their ground state (18 atoms, 144 k-points): 60 s on 16 vCPUs (AMD EPYC).", "pydefect, finite-size charge corrections, 19 runs: 2 to 5 s each on 4 vCPUs, summing to 62 s.", "Its runs, timed or not, include those on the perfect crystal, and the semilocal search for the defect's structures."]}}